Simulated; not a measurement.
{"formula": "TiCoCuGa", "space_group": "F-43m", "property": "magnetic ground state among collinear orders", "method": {"name": "r²SCAN", "program": "dft", "known_error": "On metals of V to Ni other than oxides and halides in our tests, it told rightly whether a magnet has a net moment or is an antiferromagnet in 82 of 96, made strong magnets' net moments 14% too large on average, and gave moments to 13 of 22 that have no magnetic order. Its competing phases and elements may have used any of our builds. Put on one zero, their energies agreed within 0.13 meV per atom in nine of ten, but about one magnetic run in fifty ended in another state."}, "notes": ["The moments are spins alone, and a site's is that within a sphere whose radius is about 0.4 of its atom's shortest bond.", "r²SCAN puts the magnetic metals Cr, Fe and Co too low in energy beside many of their compounds, so one that has been made can seem unstable, most of all where that element is among its competing phases.", "Plain r²SCAN's moments in the antiferromagnetic metals that we tested were about right where the measured ones are large, but 1 to 2 μB too high where those are about 2 μB or less. Plain r²SCAN also gives moments, small or large, to many metals that have no magnetic order."], "caution": "Some of these results are doubtful; see the notes after them.", "structure": {"cell": {"a": 5.91}, "sites": [["Ti", "4a", 0, 0, 0], ["Co", "4c", 0.25, 0.25, 0.25], ["Cu", "4d", 0.75, 0.75, 0.75], ["Ga", "4b", 0.5, 0.5, 0.5]], "relaxed_in": "r²SCAN", "starting_structure": "a calculated one from the Open Quantum Materials Database"}, "values": {"magnetic_order": "antiferromagnetic", "kind_of_order_is_decided_in_this_method": true, "net_moment_μB_per_formula_unit": 0.0, "site_moments_μB": {"Ti": [0.06, -0.06], "Co": [1.41, -1.41]}, "list_of_orders": [{"order": "the ground state's order (spins opposed in half of the Co–Co pairs at 4.18 Å and all at 5.92 Å)", "energy_meV_per_magnetic_atom": -54}, {"order": "spins opposed in 2/3 of the Co–Co pairs at 4.18 Å and 1/3 at 5.92 Å", "energy_meV_per_magnetic_atom": -34}, {"order": "spins opposed in 2/3 of the Co–Co pairs at 4.18 Å and none at 5.92 Å", "energy_meV_per_magnetic_atom": -25}, {"order": "parallel spins", "energy_meV_per_magnetic_atom": 0}]}, "ground_state": {"method": "r²SCAN", "program": "dft", "energy_above_hull_meV_per_atom": 61}, "notes_on_the_results": {"notes": ["By their coarse meshes of k-points, the list's energies can be several meV off.", "Spins are opposed in half of the Co–Co pairs at 4.18 Å and in all at 5.91 Å. The spins form alternating (111) layers, 3.4 Å apart.", "This is the lowest state found from five collinear starts. The list's distances and energies, per Co, are from rougher runs with fewer k-points, on the structure relaxed from parallel spins. With the two compared states relaxed and with the full k-points, this state lies 60 meV per Co below parallel spins. The list leaves out the state without moments, which lies at +149.", "In its magnetic order, a distortion strains the crystal by up to 0.2% and shifts atoms by up to 0.02 Å, which is averaged out in the structure that is given."]}}